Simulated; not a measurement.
{"formula": "Na4ZnTeO6", "space_group": "C2", "property": "spin–orbit splittings at the band edges", "method": {"name": "r²SCAN with spin–orbit coupling", "program": "dft", "known_error": "In our tests on 11 semiconductors with no atom heavier than tellurium, r²SCAN's split-off energies were typically 5% under the measured ones (in Carrier and Wei, arXiv:cond-mat/0403409), while its gaps are usually too narrow, and its spin splittings have had only one test against measurement (Sakano et al., arXiv:1205.3005)."}, "notes": ["The bands, and so the gap, were made self-consistent with spin–orbit coupling, with no atom moved.", "Coordinates of k are in the reciprocal axes of the conventional cell.", "The remaining notes are on the crystal's structure and ground state.", "The gap in r²SCAN is typically 20 to 30% too narrow, by our tests."], "values": {"r²SCAN_gap_without_the_coupling_eV": 2.89, "r²SCAN_gap_with_the_coupling_eV": 2.88, "valence_top_at": "near k = (0.39, 1, −0.38)", "conduction_bottom_at": "Γ", "valence_spin_splitting_meV": 9, "conduction_spin_splitting_meV": 0, "conduction_spin_splitting_coefficient_α_eV_Å": "under 0.05"}, "structure": {"cell": {"a": 5.472, "b": 9.416, "c": 5.66, "beta": 109.43}, "sites": [["Na", "2a", 0, 0, 0], ["Na", "2a", 0, 0.3189, 0], ["Na", "2a", 0, 0.6683, 0], ["Na", "2b", 0, 0.1609, 0.5], ["Zn", "2b", 0, 0.8291, 0.5], ["Te", "2b", 0, 0.494, 0.5], ["O", "4c", 0.2019, 0.6477, 0.7096], ["O", "4c", 0.2233, 0.4838, 0.295], ["O", "4c", 0.2328, 0.3522, 0.7113]], "relaxed_in": "r²SCAN", "starting_structure": "a calculated one from the Open Quantum Materials Database"}, "ground_state": {"method": "r²SCAN", "program": "dft", "energy_above_hull_meV_per_atom": 0, "magnetic_order": "none"}, "notes_on_the_results": {"notes": ["Without the coupling, neither edge is a threefold level that lies clear of the other bands, so no split-off energy is given.", "Spins at the valence edge: the band's two branches lie 9.0 meV apart. The edge is a valley away from the k-points at which time reversal makes them meet, so it has no linear coefficient. Of such points the band comes nearest to the edge at the zone-boundary point k = (0, 0, 0.5), 32 meV lower, near which its branches part by 2αk, with α of 0.06 eV Å roughly along [1 0 3] and next to nothing across it.", "Spins at the conduction edge: the band's two branches lie within 1 meV of each other. Near Γ they have no splitting that is linear in k, or one with a coefficient under 0.05 eV Å."]}, "run_times": {"this_property": ["r²SCAN+SOC single point with band energies (12 atoms, 84 k-points, with a search for the band edges over many further k-points): 50 s on 16 vCPUs (Intel Xeon)."]}}